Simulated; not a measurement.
{"formula": "CrSnF4", "space_group": "C2/c", "property": "band gap and magnetic moments under pressure", "method": {"name": "r²SCAN+U (U = 1 eV on Cr), from cells of slightly less and more volume with the shape and atoms relaxed, at 0 K", "program": "dft", "known_error": "In our tests of r²SCAN on nine mostly stiff crystals without moments, the gap's dE/d ln V was on average 1.0 eV from the measured one and its dE/dP 7 meV per GPa, though a soft crystal's error per GPa can be many times that, and those tests say nothing of a magnet's slopes."}, "notes": ["The slopes leave out spin–orbit coupling, which can change them.", "The remaining notes are on the crystal's structure and ground state.", "In our tests on five chlorides and bromides, the gap in r²SCAN with a U was up to 1.5 eV too narrow. We have tested no fluoride, whose gap may be several eV too narrow.", "r²SCAN+U can choose the wrong magnetic order, or give one to a crystal that really has none."], "structure": {"cell": {"a": 14.036, "b": 4.958, "c": 5.358, "beta": 111.41}, "sites": [["Cr", "4c", 0.25, 0.25, 0], ["Sn", "4e", 0, 0.2471, 0.25], ["F", "8f", 0.0855, 0.072, 0.9926], ["F", "8f", 0.1969, 0.4381, 0.6484]], "relaxed_in": "r²SCAN+U (U = 1 eV on Cr)", "starting_structure": "a calculated one from the Alexandria database"}, "values": {"gap_slope_with_pressure_meV_per_GPa": 78.9, "gap_slope_with_log_volume_eV": -2.37, "least_direct_gap_slope_with_log_volume_eV": -2.36, "log_moment_slope_with_log_volume": 0.01, "hydrostatic_bulk_modulus_GPa": 30.0}, "ground_state": {"method": "r²SCAN+U", "program": "dft", "energy_above_hull_meV_per_atom": 81, "band_gap_eV": 1.71, "band_gap_with_spin_orbit_eV": 1.69, "magnetic_order": "antiferromagnetic"}, "notes_on_the_results": {"notes": ["With 2% less and more volume (steps of 0.02 in ln V), and the shape and atoms relaxed, in the same magnetic order, the pressure changes by +0.65 and −0.55 GPa, which is a bulk modulus of 30.0 GPa. Each 1% of volume changes a by 0.22%, b by 0.28% and c by 0.26%, and the angles too.", "The r²SCAN+U gap changes by +52 meV when squeezed and by −43 meV when stretched, so dE/d ln V is −2.37 eV and dE/dP is 78.9 meV per GPa.", "The gap stays direct, so the least direct gap has nearly the same slope.", "The integral of the spin density's size, which is 0.67 μB per atom, changes by −0.03% when squeezed and by +0.03% when stretched, so d ln m/d ln V is 0.01.", "The remaining notes are on the crystal's structure and ground state.", "The crystal's relaxation began in space group P-1 with 12 atoms in the primitive cell, and ended within 0.03 Å of the higher symmetry of space group C2/c."]}, "run_times": {"this_property": ["r²SCAN+U relaxation in a fixed cell, 9 runs (24 atoms, 100 k-points, spin-polarised): from 25 s (1 step) to 57 s (5 steps) on 16 vCPUs (AMD EPYC), summing to 6.0 min.", "r²SCAN+U single point with band energies, 3 runs (24 atoms, 100 k-points, bands at 39 k-points, spin-polarised): 25 to 28 s each on 16 vCPUs (AMD EPYC), summing to 79 s.", "Together these used 1.9 vCPU-hours."]}}